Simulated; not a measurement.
{"formula": "BaLaRh", "space_group": "R-3m", "property": "plasma frequency and Fermi velocity", "method": {"name": "r²SCAN+rVV10", "program": "The DFT code and BoltzTraP2 26.3.1", "known_error": "In our tests on 28 metals, its plasma frequencies missed the measured ones by 13% in the median and were mostly too high, most of all in the magnets Fe and FeSn, at 1.7 and 2.6 times the measured."}, "notes": ["BoltzTraP2 interpolated the bands from 765 irreducible k-points. The sums over the Fermi surface are at 300 K, without spin–orbit coupling. The plasma frequency is Drude's, unscreened. All electrons are taken to have one mean free path λ, which isn't calculated. Correlations that make electrons heavier are left out."], "structure": {"cell": {"a": 4.255, "c": 42.236}, "sites": [["Ba", "6c", 0, 0, 0.2151], ["La", "6c", 0, 0, 0.3747], ["Rh", "6c", 0, 0, 0.0727]], "relaxed_in": "r²SCAN+rVV10", "starting_structure": "a calculated one from the Alexandria database"}, "values": {"plasma_frequency_eV": 2.3, "rms_fermi_velocity_1e5_m_per_s": 3.86, "resistivity_times_mean_free_path_1e-16_ohm_m2": 38.6, "lowest_plasma_frequency_eV": 2.13, "highest_plasma_frequency_eV": 2.39, "resistivity_times_mean_free_path_along_best_axis_1e-16_ohm_m2": 35.7, "resistivity_times_mean_free_path_along_worst_axis_1e-16_ohm_m2": 46.0}, "ground_state": {"method": "r²SCAN+rVV10", "program": "dft", "energy_above_hull_meV_per_atom": 129, "magnetic_order": "none"}, "notes_on_the_results": {"notes": ["The plasma frequency is 2.39 eV in the ab plane and 2.13 along c, with a root mean square of 2.30. On their own k-mesh, these sums have 0.50 states per eV and atom at the Fermi level.", "The resistivity times λ is 35.7 × 10⁻¹⁶ Ω m² in the ab plane and 46.0 along c, with a harmonic mean of 38.6."]}, "run_times": {"this_property": ["r²SCAN+rVV10 single point with band energies (6 atoms, 256 k-points, bands at 49 k-points): 14 s on 4 vCPUs (AMD EPYC).", "r²SCAN+rVV10 single point with band energies, 6 runs (6 atoms, 256 k-points): from 7 s (bands at 111 k-points) to 28 s (bands at 765 k-points) on 16 vCPUs, summing to 97 s.", "BoltzTraP2, band interpolation and Boltzmann transport, 4 runs (6 atoms): from 3 s (5 bands, 111 irreducible k-points) to 5 s (5 bands, 765 irreducible k-points) on 4 vCPUs (Intel Xeon), summing to 16 s.", "Together these used 28 vCPU-minutes."]}}